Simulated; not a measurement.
{"formula": "Ta6VRu5", "space_group": "Cmmm", "property": "electric field gradients and quadrupole couplings", "method": {"name": "r²SCAN", "program": "dft", "known_error": "In our tests on 74 crystals, none a known magnet or with a U, 83 quadrupole couplings lay typically 10% from the measured ones, but small ones can be far off, and in four salts with nearly degenerate d orbitals Fe's Mössbauer splittings were mostly 1.6 to 3 times too large."}, "notes": ["The gradients are for atoms at rest. Vzz is the tensor's principal value of largest size. A coupling is the size of eQVzz/h, for the isotope's tabulated quadrupole moment Q (Stone, IAEA, INDC(NDS)-0833, 2021). A site's number counts its element's sites in the structure's order.", "Spin–orbit coupling is left out, which can move the gradients at and beside Ta. In our tests it moved some heavy elements' by next to nothing, and Bi's in Bi₂Se₃ by over half.", "The gradients are those of the magnetic state, whose order, uneven filling of the orbitals or slight distortion can give a site a gradient or an asymmetry that the structure's symmetry forbids. Where it makes a site's atoms differ, the largest is given. An NQR line leaves out the hyperfine field of that order, which would split it."], "caution": "Some of these results are doubtful; see the notes after them.", "values": {"sites": {"Ta1": {"Vzz_1e21_V_per_m2": -3.62, "asymmetry": 0.25, "isotope": "181Ta", "quadrupole_coupling_size_MHz": 277, "highest_NQR_line_MHz": 59.1}, "Ta2": {"Vzz_1e21_V_per_m2": -2.62, "asymmetry": 0.1, "isotope": "181Ta", "quadrupole_coupling_size_MHz": 200, "highest_NQR_line_MHz": 42.9}, "V": {"Vzz_1e21_V_per_m2": -0.45, "asymmetry": 0.38, "Vzz_axis": "along c", "isotope": "51V", "quadrupole_coupling_size_MHz": 0.563, "highest_NQR_line_MHz": 0.119}, "Ru1": {"Vzz_1e21_V_per_m2": -7.38, "asymmetry": 0.07, "isotope": "101Ru", "quadrupole_coupling_size_MHz": 82.1, "highest_NQR_line_MHz": 24.6}, "Ru2": {"Vzz_1e21_V_per_m2": 4.33, "asymmetry": 0.08, "isotope": "101Ru", "quadrupole_coupling_size_MHz": 48.1, "highest_NQR_line_MHz": 14.4}, "Ru3": {"Vzz_1e21_V_per_m2": 0.7, "asymmetry": 0.44, "isotope": "101Ru", "quadrupole_coupling_size_MHz": 7.8, "highest_NQR_line_MHz": 2.26}}}, "structure": {"cell": {"a": 4.425, "b": 13.309, "c": 6.36}, "sites": [["Ta", "4k", 0, 0, 0.2443], ["Ta", "8n", 0, 0.3368, 0.2461], ["V", "2b", 0.5, 0, 0], ["Ru", "2c", 0.5, 0, 0.5], ["Ru", "4i", 0, 0.1694, 0], ["Ru", "4j", 0, 0.168, 0.5]], "relaxed_in": "r²SCAN", "starting_structure": "a calculated one from the Alexandria database"}, "ground_state": {"method": "r²SCAN", "program": "dft", "energy_above_hull_meV_per_atom": 25, "magnetic_order": "ferromagnetic", "kind_of_order_is_decided_in_this_method": false}, "notes_on_the_results": {"notes": ["By Löwdin's projections, V's d orbitals hold 4.14 electrons, and dxy + dx²−y² − (dxz + dyz)/2 − dz² is −0.04, with z along the axis of Vzz. These counts move charge from anions to cations, so they compare only between sites with like neighbours, and to about 0.03 electron. A positive imbalance makes Vzz more positive, but uneven p orbitals, which aren't counted, often outweigh it.", "At Ta1, Ta2, Ru1, Ru2 and Ru3, a coarser mesh of k-points may change the gradient by up to a quarter, or by 0.04 × 10²¹ V/m² where it is small.", "The remaining notes are on the crystal's structure and ground state.", "The magnetic order is undecided, since the lowest states are too close to rank with confidence. DFT often gives a metal weak moments that the real one lacks, so this one's may not be real."]}, "run_times": {"this_property": ["r²SCAN single point with electric field gradients, 2 runs (12 atoms, spin-polarised): 56 s (480 k-points) and 94 s (1,050 k-points) on 16 vCPUs (AMD EPYC).", "r²SCAN single point (12 atoms, 480 k-points, spin-polarised): 60 s on 16 vCPUs (AMD EPYC).", "Together these used 56 vCPU-minutes."]}}